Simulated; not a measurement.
{"formula": "Cs2Co3FeF12", "space_group": "R-3m", "property": "electric field gradients and quadrupole couplings", "method": {"name": "r²SCAN+U (U = 2.3 eV on Co and 2.5 eV on Fe)", "program": "dft", "known_error": "In our tests on 74 crystals, none a known magnet or with a U, 83 quadrupole couplings lay typically 10% from the measured ones, but small ones can be far off, and in four salts with nearly degenerate d orbitals Fe's Mössbauer splittings were mostly 1.6 to 3 times too large."}, "notes": ["The gradients are for atoms at rest. Vzz is the tensor's principal value of largest size. A coupling is the size of eQVzz/h, for the isotope's tabulated quadrupole moment Q (Stone, IAEA, INDC(NDS)-0833, 2021). A site's number counts its element's sites in the structure's order.", "The gradients are those of the magnetic state, whose order, uneven filling of the orbitals or slight distortion can give a site a gradient or an asymmetry that the structure's symmetry forbids. Where it makes a site's atoms differ, the largest is given. An NQR line leaves out the hyperfine field of that order, which would split it.", "The remaining notes are on the crystal's structure and ground state.", "r²SCAN+U can choose the wrong magnetic order, or give one to a crystal that really has none."], "caution": "Some of these results are doubtful; see the notes after them.", "values": {"sites": {"Cs": {"Vzz_1e21_V_per_m2": -0.17, "asymmetry": 0.0, "isotope": "133Cs", "quadrupole_coupling_size_MHz": 0.014, "highest_NQR_line_MHz": 0.003}, "Co": {"Vzz_1e21_V_per_m2": -11.1, "asymmetry": 0.75, "Vzz_axis": "at right angles to c", "isotope": "59Co", "quadrupole_coupling_size_MHz": 113, "highest_NQR_line_MHz": 22.8}, "Fe": {"Vzz_1e21_V_per_m2": 0.67, "asymmetry": 0.0}, "F1": {"Vzz_1e21_V_per_m2": 8.68, "asymmetry": 0.44}, "F2": {"Vzz_1e21_V_per_m2": 7.62, "asymmetry": 0.46}}}, "structure": {"cell": {"a": 7.312, "c": 18.201}, "sites": [["Cs", "6c", 0, 0, 0.378], ["Co", "9d", 0.5, 0, 0.5], ["Fe", "3a", 0, 0, 0], ["F", "18h", 0.1264, 0.8736, 0.9405], ["F", "18h", 0.1293, 0.8707, 0.191]], "relaxed_in": "r²SCAN+U (U = 2.3 eV on Co and 2.5 eV on Fe)", "starting_structure": "a guess, made by putting other elements into another crystal's structure, and relaxing or resizing it with learned potentials"}, "ground_state": {"method": "r²SCAN+U", "program": "dft", "energy_above_hull_meV_per_atom": 1, "magnetic_order": "ferrimagnetic"}, "notes_on_the_results": {"notes": ["By Löwdin's projections, Co's d orbitals hold 6.99 electrons, and dxy + dx²−y² − (dxz + dyz)/2 − dz² is −0.34, with z along the axis of Vzz. These counts move charge from anions to cations, so they compare only between sites with like neighbours, and to about 0.03 electron. A positive imbalance makes Vzz more positive, but uneven p orbitals, which aren't counted, often outweigh it.", "At Cs, Fe, F1 and F2, a coarser mesh of k-points may change the gradient by up to a quarter, or by 0.04 × 10²¹ V/m² where it is small.", "The remaining notes are on the crystal's structure and ground state.", "The electrons with a U may settle in several states, and this is the lowest that a search found in this cell.", "The ground state's Fermi level lies about 0.3 eV below a gap of about 1.6 eV, with 1 hole between them for every 18 atoms.", "The crystal comes out as a metal with its U, which suits insulators: a U favours moments, and an order of charges or orbitals that would open a gap can be missed."]}, "run_times": {"this_property": ["r²SCAN+U single point with electric field gradients, 2 runs (18 atoms, spin-polarised): 48 s (7×7×7 k-mesh) and 1.8 min (9×9×9 k-mesh) on 16 vCPUs (Intel Xeon).", "r²SCAN+U single point (18 atoms, 7×7×7 k-mesh, spin-polarised): 41 s on 16 vCPUs (Intel Xeon).", "Together these used 53 vCPU-minutes."]}}